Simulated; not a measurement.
{"formula": "C8H11Br3Ti", "space_group": "P-1", "property": "relaxed structure and formation energy", "method": {"name": "r²SCAN+rVV10", "program": "dft", "known_error": "On molecular and organic crystals with hydrogen in our tests, none with a Hubbard U, it put 14 formation energies 0.1 eV per atom below their measured enthalpies, and made volumes 5% too small, on average. Its competing phases and elements may have used any of our builds. Put on one zero, their energies agreed within 0.13 meV per atom in nine of ten, but about one magnetic run in fifty ended in another state."}, "notes": ["The hull is built from a list of measured and predicted phases of these elements, in the same method. Most of those were relaxed by a learned potential and then loosely by DFT, which in a few left the potential's cell as it was.", "In our tests the cohesive energies of 22 transition metals missed by 0.4 eV per atom on average, and a compound carries its elements' errors in proportion.", "The formation energy leaves out zero-point energy, which matters with so much hydrogen.", "The cohesive energy is relative to free atoms, and not to free molecules.", "An organic compound can lie far above the hull and still keep, since its bonds change only over high barriers.", "The groups are judged by their atoms' distances, and leave out bonds to metals.", "A label such as C1 counts that element's sites, in the structure's order.", "Our list of phases has no other structure of this formula, so none was compared.", "In a crystal of molecules, the gap in r²SCAN+rVV10 was typically 35 to 45% narrower than by G₀W₀ in our tests."], "structure": {"cell": {"a": 6.742, "b": 8.427, "c": 10.985, "alpha": 93.53, "beta": 95, "gamma": 113.28}, "sites": [["Ti", "2i", 0.0486, 0.1962, 0.2169], ["C", "2i", 0.1894, 0.5219, 0.7393], ["C", "2i", 0.2341, 0.7073, 0.7739], ["C", "2i", 0.2492, 0.7867, 0.8939], ["C", "2i", 0.2727, 0.8384, 0.6919], ["C", "2i", 0.2913, 0.8157, 0.5587], ["C", "2i", 0.2941, 0.9642, 0.8863], ["C", "2i", 0.3112, 0.9977, 0.7618], ["C", "2i", 0.3735, 0.1707, 0.715], ["H", "2i", 0.0647, 0.4648, 0.6604], ["H", "2i", 0.138, 0.445, 0.8159], ["H", "2i", 0.2043, 0.6806, 0.5203], ["H", "2i", 0.2252, 0.7207, 0.976], ["H", "2i", 0.2303, 0.8959, 0.5056], ["H", "2i", 0.2735, 0.1665, 0.6302], ["H", "2i", 0.3086, 0.0587, 0.9615], ["H", "2i", 0.3375, 0.5119, 0.7135], ["H", "2i", 0.3608, 0.2643, 0.7835], ["H", "2i", 0.4629, 0.8534, 0.5467], ["H", "2i", 0.4573, 0.7812, 0.3045], ["Br", "2i", 0.1455, 0.9518, 0.2061], ["Br", "2i", 0.2416, 0.3513, 0.4104], ["Br", "2i", 0.2592, 0.3781, 0.0749]], "relaxed_in": "r²SCAN+rVV10", "before_relaxation": {"source": "a measured one from the Crystallography Open Database", "space_group": "P-1", "cell": {"a": 6.821, "b": 8.528, "c": 11.077, "alpha": 92.55, "beta": 95.9, "gamma": 113.4}, "sites": [["Ti", "2i", 0.0559, 0.1982, 0.2173], ["C", "2i", 0.1782, 0.5226, 0.7423], ["C", "2i", 0.2228, 0.7062, 0.7759], ["C", "2i", 0.2383, 0.7831, 0.8942], ["C", "2i", 0.262, 0.8361, 0.6947], ["C", "2i", 0.2807, 0.8157, 0.5623], ["C", "2i", 0.285, 0.9577, 0.8859], ["C", "2i", 0.3012, 0.9928, 0.7634], ["C", "2i", 0.3657, 0.1657, 0.7161], ["H", "2i", 0.0838, 0.4832, 0.6667], ["H", "2i", 0.1112, 0.4545, 0.8051], ["H", "2i", 0.1897, 0.7004, 0.5293], ["H", "2i", 0.2206, 0.7276, 0.9652], ["H", "2i", 0.2368, 0.8947, 0.52], ["H", "2i", 0.2739, 0.1569, 0.6421], ["H", "2i", 0.3023, 0.0373, 0.9507], ["H", "2i", 0.3112, 0.512, 0.7335], ["H", "2i", 0.3519, 0.2446, 0.7758], ["H", "2i", 0.4275, 0.8389, 0.5523], ["H", "2i", 0.4874, 0.7936, 0.2999], ["Br", "2i", 0.1497, 0.9567, 0.2116], ["Br", "2i", 0.2487, 0.3555, 0.4065], ["Br", "2i", 0.2608, 0.3718, 0.0729]]}}, "values": {"formation_energy_eV_per_atom": -0.351, "energy_above_hull_meV_per_atom": 53, "cohesive_energy_eV_per_atom": 4.56, "band_gap_eV": 2.39, "gap_is_direct": true, "least_direct_gap_eV": 2.39, "density_g_per_cm3": 2.31, "volume_Å3_per_atom": 12.35, "magnetic_order": "none", "covalent_groups_of_non_metals_per_formula_unit": {"C8H11": 1}, "dimensions_of_bonding": 0, "is_polar": false, "nearest_neighbours_Å": {"C–H": 1.08, "C–C": 1.41, "Ti–C": 2.31, "Ti–Br": 2.39}, "neighbours": {"Ti": "5 C at 2.31 to 2.39 Å and 3 Br (1 at 2.39 and 2 at 2.40 Å)", "C1, C5 and C8": "3 H at 1.09 to 1.10 Å and 1 C at 1.49 Å", "C2, C4 and C7": "3 C at 1.42 to 1.49 Å and 1 Ti at 2.36 to 2.39 Å", "C3 and C6": "1 H at 1.08 Å, 2 C at 1.41 to 1.42 Å (C–C–C 108°) and 1 Ti at 2.31 Å", "H1, H2, H3, H4, H5, H6, H7, H8, H9, H10 and H11": "1 C at 1.08 to 1.10 Å", "Br1, Br2 and Br3": "1 Ti at 2.39 to 2.40 Å"}, "lowest_mixture_of_other_formulas": [{"formula": "CH4", "space_group": "I-43m", "share_of_atoms": 0.598, "formation_energy_eV_per_atom": -0.258, "structure_is_from": "the Materials Project"}, {"formula": "C", "share_of_atoms": 0.228}, {"formula": "TiBr3", "space_group": "P6_3/mcm", "share_of_atoms": 0.174, "formation_energy_eV_per_atom": -1.442, "structure_is_by_analogy": true}], "energy_above_that_mixture_meV_per_atom": 53}, "measured": ["Measured at 150 K: a = 6.821 Å, b = 8.528 Å, c = 11.077 Å, α = 92.55°, β = 95.90° and γ = 113.40° (Erben et al., Acta Crystallographica E, 2004; COD 2204015). The relaxed volume is 3.0% smaller. In the measured cell, the relaxed fractional coordinates put every atom but H within 0.09 Å of its measured place, and every H within 0.30 Å. A measured place of H is often rough, above all where it was found with X-rays, which hardly see H and put it too near the atom that it is bonded to.", "Measured: volume 12.73 Å³/atom (150 K, diffraction)."], "notes_on_the_results": {"notes": ["DFT reaches this structure both by itself and after a learned potential has taken the relaxation's first steps. No distortion of lower symmetry was looked for, except any that an order of spins or orbitals brings, so the crystal may be unstable against one.", "The strongest bonds, judged by their lengths, form separate TiC₈H₁₁Br₃ groups, and the shortest contact between those is H–H at 2.33 Å. Between atoms other than H it is C–C at 3.41 Å.", "The formation energy is relative to ω-Ti (lower in r²SCAN+rVV10 than its usual form), graphite, H₂ molecules and solid Br₂.", "No moments survive from a start with parallel spins.", "The band gap is direct, at the zone-boundary point k = (0, 0.5, −0.5). The conduction bands are as low at the zone-boundary point k = (0.5, 0, −0.5), to within 0.01 eV. Here k is in the reciprocal axes of the conventional cell."]}, "run_times": {"relaxation_and_ground_state": ["The learned potential PET-MAD, first guess at the structure, which DFT may not use (46 atoms): 23 s on 4 vCPUs (Intel Xeon).", "r²SCAN+rVV10 single point, 2 runs (46 atoms, 18 k-points, spin-polarised): 12 to 13 s each on 16 vCPUs (AMD EPYC).", "r²SCAN+rVV10 relaxation, 3 runs (46 atoms): from 16 s (80 k-points, 2 steps) to 26 s (18 k-points, 10 steps) on 16 vCPUs (AMD EPYC), summing to 61 s.", "r²SCAN+rVV10 single point with band energies, 2 runs (46 atoms, 24 k-points): 16 s (bands at 31 k-points) and 18 s (bands at 77 k-points) on 16 vCPUs (AMD EPYC).", "Together these used 34 vCPU-minutes."]}}